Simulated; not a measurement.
{"fragment": "SiH3N(CH3)2", "formula": "SiC2H9N", "covered_by": "Br*, 12 in the cell, or 7.9 a nm²", "face": "TaSi₂(10-12)", "about": "Part of a network of reactions for the thermal atomic layer deposition of TaSi2 on itself. The slab was cut from the crystal at rev-vdW-DF2's lattice (a = 4.800, c = 6.586 Å), and is 7.6 Å thick, with its lowest 52% of atoms held and Si outermost. In rev-vdW-DF2 it had the lowest surface energy of 24 endings of 6 low-index faces that aren't polar, each in its smallest cell, at chemical potentials midway between those of the film's equilibria with its two neighbouring solids. In rev-vdW-DF2's tests of this slab with Cl, CO and an adatom, a finer k-mesh than the energies' moved an energy of adsorption by up to 0.009 eV (0.6%), a wider cell (where the site was the same) by 0.01 eV (0.7%), and more held layers by 0.06 eV (3.8%), where the percentages are of those energies' mean size.", "method": "Plane-wave PAW DFT in our DFT code. rev-vdW-DF2 made the structures and vibrations, from starts that learned potentials proposed, and r²SCAN+rVV10, optB88-vdW and RPBE are single points on those structures. optB88-vdW is close kin to rev-vdW-DF2, so their agreement shows little. RPBE has no dispersion, so it binds large fragments too weakly, to the slab and to each other. A star marks what is adsorbed. Energies are electronic, with no zero-point energy unless they say so. PET-MAD ran with D3 dispersion. The slab is Ta27Si60, with its lowest 45 atoms held, in a cell of 1.53 nm² by 27.5 Å, with a dipole correction. Its k-mesh is 2×2 shifted for structures and 3×3 shifted for energies, which are extrapolated from a Gaussian smearing of 0.2 eV. Each energy had a search for lower electronic states. rev-vdW-DF2's also tested for a magnet, and the other methods have spin only where it found one. In a bond or a structure the slab's atoms are marked (s) and the layer's (l), and z is from the slab's highest atom under the layer alone. Atoms count as bonded within 1.22 times the sum of their covalent radii plus 0.1 Å, and hollows of different stacking aren't told apart. Wavenumbers are with the slab held still, so by the reduced mass the stretch of a bond to one of its atoms is too low, by up to about half where that atom is much the lighter. The layer is held still too, so the stretch of a heavy atom's bond to one of its light atoms can be several times too low. The layer's copies are spectators, and whatever the equation names is added to them. Every structure has that same count, which stay whole on the slab but are arranged anew, and its energy is taken against the layer alone, as its own search arranged it, which needn't be the lowest way. What is added can squeeze the spectators into the rest of a small cell, which can cost more than on a wide face at this coverage. Only a metal atom that is added, bare or in a complex, may bond to spectators, and not if one of its ligands is their like. Any other bond to one counts as another species, and so as another step. Whether such a layer would form, or last at a process's temperature, isn't tested here.", "the_layer_alone_in_rev-vdW-DF2": {"copies_by_their_bonds": {"Br to 1 Si and 1 Ta": 6, "Br to 1 Si": 5, "Br to 1 Ta": 1}, "it_rebuilds_the_face": "It moves atoms of the slab by up to about 1.4 Å."}, "known_errors": ["Against 9 binding energies of H, O and small molecules on Ru, Rh and Ir, derived from measurements, the mean absolute error was 0.33 eV (29% of the mean size) in rev-vdW-DF2, 0.49 (43%) in r²SCAN+rVV10, 0.33 (29%) in optB88-vdW and 0.29 (25%) in RPBE. In rev-vdW-DF2, all of them were too strong. RPBE's error is mostly that of NH₃ and two alkanes, which it binds too weakly or not at all. In rev-vdW-DF2, 7 differences between them of over 0.2 eV (0.61 on average) were 25% off, and 100% had the right sign. So rev-vdW-DF2 missed our pass mark (0.2 eV and 25%, with differences under 50% off and 85% right in sign). Trends between faces are barely tested. No measured case had a halogen, a precursor or a large ligand, or was on Mo or a compound.", "That check is of clean faces. Among spectators only two values were checked, water's binding among O on Ru and CO's barrier to burning among O on Rh (with 0.44 of a layer, against the measured 0.5), and the mean absolute error was 0.18 eV (20% of the mean size) in rev-vdW-DF2, 0.33 (37%) in r²SCAN+rVV10, 0.18 (21%) in optB88-vdW and 0.27 (30%) in RPBE. These are too few for a pass.", "A lower arrangement may exist. A fragment that is no step's reactant has seldom had such a start.", "Of 161 random states and tops on covered faces, a search twice as long from another seed found one lower by over 0.1 eV for 29 (18%), by 1.12 eV at most, and only a higher one for 25. It found one for 1 of the 2 that had none.", "In 14 random cases with no spin in the narrower cells, VASP's r²SCAN+rVV10 gave the saddles' heights over their two ends within 0.008 eV of this program's on average (1.0% of their mean size), and 0.04 eV at worst."], "search": "The learned potential PET-MAD relaxed 112 starts, and then 96 changes to the lowest. The starts brought the free molecule down onto the layer or into a hole in it, or took its poses from the clean face, so a lower form may lie behind a barrier. Some were set aside, as one of the slab's atoms left its site (12 starts); it broke up (9 starts); a spectator rose out of contact with the slab (6 starts); it bonded to a spectator (2 starts). Another learned potential relaxed the lowest again. DFT relaxed 5 of the proposed structures.", "reaction": "SiH3N(CH3)2(g) → SiH3N(CH3)2*", "its_energy_eV": {"covered": {"rev-vdW-DF2": -0.4, "r²SCAN+rVV10": -0.41, "optB88-vdW": -0.54, "RPBE": 0.2, "range": "0.74 eV, 191% of their mean size (0.14 eV without RPBE)", "signs": "differ, but only by RPBE's"}, "clean": {"rev-vdW-DF2": -1.66, "r²SCAN+rVV10": -1.82, "optB88-vdW": -1.48, "RPBE": -0.51}}, "rise_from_the_clean_face_eV": {"rev-vdW-DF2": 1.26, "r²SCAN+rVV10": 1.41, "optB88-vdW": 0.94, "RPBE": 0.71, "range": "0.70 eV, 65% of their mean size (0.47 eV without RPBE)", "signs": "agree"}, "entrance": {"about": "A rough estimate of what it costs to get through the layer. PET-MAD pressed the molecule through the layer onto the slab and lifted it off in several ways, and DFT relaxed only the highest point of the lowest one or two, with the height of its centre held and springs that keep its bonds from stretching far, which can raise it. A point whose layer then moved by over 0.8 Å is passed over, so the easiest way in may be lower. It lay 1.9 Å from the slab. That is no saddle, it includes any rearranging of the layer, and the factor has no entropy. In rev-vdW-DF2 it takes 1.1 eV/Å to hold it there, so it's on a steep slope, and the top lies elsewhere.", "above_the_free_molecule_eV": {"rev-vdW-DF2": 0.97, "r²SCAN+rVV10": 0.91, "optB88-vdW": 1.04, "RPBE": 2.47, "range": "1.56 eV, 116% of their mean size (0.13 eV without RPBE)", "signs": "agree"}, "°C": [200, 300, 400], "log10_Boltzmann_factor": {"rev-vdW-DF2": [-10.3, -8.5, -7.2], "r²SCAN+rVV10": [-9.7, -8.0, -6.8], "optB88-vdW": [-11.1, -9.2, -7.8], "RPBE": [-26.3, -21.7, -18.5], "range": [16.6, 13.7, 11.7], "range_without_RPBE": [1.4, 1.2, 1.0]}}, "in_rev-vdW-DF2": {"bonded": "it lies clear of the slab", "bonded_on_the_clean_face": "N to 1 Si; Si to 1 Si and 2 Ta; H to 1 Ta (×2)", "bonds_to_the_slab_Å": "none, and the nearest contact is 4.27 Å", "own_bonds_Å": {"C1–N5": 1.46, "N5–C6": 1.46, "N5–Si10": 1.74, "Si10–H11": 1.49, "Si10–H12": 1.5, "Si10–H13": 1.49}, "bader_charge_e": 0.04, "bader_charges_e": {"C1": 0.34, "N5": -1.43, "C6": 0.35, "Si10": 2.76}, "work_function_eV": {"the_layer_alone": 5.26, "with_it": 5.12}, "wavenumbers_cm-1": "27 33 50 58 69 91 138 170 217 250 267 357 647 667 695 895 931 944 982 1052 1081 1124 1166 1258 1396 1419 1422 1430 1447 1466 2097 2152 2170 2862 2867 2908 2929 2999 3001", "to_the_nearest_spectators_Å": ["H3–Br(l) 3.10", "H2–Br(l) 3.16", "N5–Br(l) 3.24"], "structure_Å": "C1 0.00 0.00 4.55; H2 -1.07 0.21 4.40; H3 0.30 -0.75 3.79; H4 0.13 -0.47 5.55; N5 0.79 1.22 4.40; C6 2.22 0.99 4.50; H7 2.52 0.58 5.49; H8 2.55 0.27 3.73; H9 2.77 1.93 4.35; Si10 0.08 2.72 4.90; H11 -1.21 2.90 4.17; H12 -0.22 2.79 6.37; H13 1.05 3.80 4.57; Br(l) 1.87 -2.02 1.45; Br(l) -3.12 1.05 2.14; Br(l) 0.52 1.10 1.18"}, "notes": ["SiH3N(CH3)2* is bound differently on the clean face (N to 1 Si; Si to 1 Si and 2 Ta; H to 1 Ta (×2)), so the two faces' values are of unlike states."], "doubts": ["Some of these results are doubtful; see the notes after them."], "notes_on_the_results": {"doubts": ["SiH3N(CH3)2*, with the layer, moves an atom of the slab by about 1.36 Å, so it doesn't simply lie on the face as that was cut.", "In rev-vdW-DF2 2 of 5 starts of SiH3N(CH3)2* didn't stay as they were. The lowest of those became SiH2N(CH3)2* + H*, 0.55 eV above the given state, which may be short-lived.", "On PET-MAD 12 of 112 starts of SiH3N(CH3)2* broke up, so it may split where it reaches the slab, as most of those starts put it in a ready hole in the layer. Its state is only the lowest that stayed whole.", "In rev-vdW-DF2 1 of 3 starts of SiH3N(CH3)2* on the clean face didn't stay as they were. The lowest of those became SiH2N(CH3)2* + H*, 0.13 eV above the given state, which may be short-lived."]}, "run_times": ["a search for a fragment's layers with the learned potential PET-MAD (109 atoms): 3,110 s on 16 vCPUs (AMD EPYC).", "anneals by molecular dynamics, and relaxations with a learned potential, and not DFT (99 atoms): 97 s on one shared H100.", "relaxations with a learned potential, and not DFT, 2 runs (99 to 112 atoms): 2 to 3 s each on one shared H100.", "rev-vdW-DF2 relaxation of a slab in our DFT code, 9 runs (99 to 112 atoms): 123 to 1,188 s each on 16 vCPUs (AMD EPYC, Intel Xeon).", "rev-vdW-DF2 single point on a slab in our DFT code, with a search for lower electronic states, 6 runs (99 to 112 atoms): 35 to 775 s each on 16 vCPUs (AMD EPYC, Intel Xeon).", "a search for a fragment's poses with the learned potential PET-MAD (100 atoms): 940 s on 16 vCPUs (AMD EPYC).", "a search for a fragment's poses among spectators with the learned potential PET-MAD (112 atoms): 1,562 s on 16 vCPUs (Intel Xeon).", "r²SCAN+rVV10 single point on a slab in our DFT code, with a search for lower electronic states, 4 runs (99 to 112 atoms): 238 to 790 s each on 16 vCPUs (AMD EPYC, Intel Xeon).", "optB88-vdW single point on a slab in our DFT code, with a search for lower electronic states, 4 runs (99 to 112 atoms): 81 to 145 s each on 16 vCPUs (AMD EPYC, Intel Xeon).", "RPBE single point on a slab in our DFT code, with a search for lower electronic states, 4 runs (99 to 112 atoms): 66 to 138 s each on 16 vCPUs (AMD EPYC, Intel Xeon).", "rev-vdW-DF2 force constants of an adsorbate by finite differences in our DFT code, 3 runs (112 atoms): 837 to 1,156 s each on 16 vCPUs (AMD EPYC, Intel Xeon).", "rev-vdW-DF2 relaxation with a molecule's height held in our DFT code, with the learned potential PET-MAD choosing the steps (112 atoms): 516 s on 16 vCPUs (AMD EPYC)."]}